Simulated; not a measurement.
{"formula": "Ca2ZnN2", "space_group": "I4/mmm", "property": "self-trapping of a carrier as a small polaron", "of": {"carrier": "electron"}, "method": {"name": "r²SCAN supercell at one k-point, searched from several distortions in PBEsol, with the carrier's self-interaction avoided by taking its energy from an orbital of the distorted, neutral cell and its forces from a run with a twentieth of it", "program": "VASP 6.6.1, with our DFT code for the permittivities", "known_error": "In 34 cases in oxides and halides, of which only three were free holes, it agreed with measurement on whether a carrier traps itself."}, "notes": ["A starting distortion around a single atom was calculated for Ca and Zn, and for no other element."], "values": {"trapping_energy_eV": 0.0}, "structure": {"cell": {"a": 3.571, "c": 12.503}, "sites": [["Ca", "4e", 0, 0, 0.3369], ["Zn", "2a", 0, 0, 0], ["N", "4e", 0, 0, 0.1456]], "relaxed_in": "r²SCAN", "starting_structure": "a measured one from the Crystallography Open Database"}, "ground_state": {"method": "r²SCAN", "program": "our DFT code", "energy_above_hull_meV_per_atom": 0, "magnetic_order": "none"}, "notes_on_the_results": {"notes": ["The supercell has 60 atoms, and its images lie 10.1 Å apart. In that cell, at one mean-value k-point, away from Γ, VASP relaxed three starting distortions with PBEsol, in which none bound the electron, and then the likeliest of them with r²SCAN. In r²SCAN, at that k-point, the undistorted cell's lowest empty orbital is 42% on Ca, 29% on Zn and 29% on N, counting only what lies within spheres about the atoms, which would miss much of it if it is s-like.", "No self-trapped electron was found. From the likeliest starting structure it spread too far to count as localised in both functionals, even when the forces that it exerts on the atoms were artificially increased. So the trapping energy is given as 0. A large polaron, wider than the cell, isn't ruled out.", "The remaining notes are on the crystal's structure and ground state.", "At its size, the gap in r²SCAN is typically 20 to 40% too narrow, by our tests, and can be under half the real one."]}, "run_times": {"this_property": ["Our DFT code, r²SCAN single point (5 atoms, 147 k-points): 5 s on 4 vCPUs (AMD EPYC).", "Our DFT code, r²SCAN DFPT Γ-point phonons, permittivity and Born charges with their ground state (5 atoms, 288 k-points, further k-points of its own for the field's response): 30 s on 4 vCPUs (Intel Xeon 6975P-C)."]}}